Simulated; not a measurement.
{"formula": "Sr2VF6", "space_group": "P2_1/c", "property": "effective masses", "method": {"name": "r²SCAN+U without spin–orbit coupling or phonons, as the bare bands' conductivity masses, averaged over each edge's carriers at 300 K", "program": "The DFT code and BoltzTraP2 26.3.1"}, "notes": ["A carrier's mass is the harmonic mean over directions.", "The distance to the next band is the least at one k-point, among the states within 0.1 eV of the edge.", "A density-of-states mass is that of one band with both spins which would hold as many carriers.", "The moments are held in their order, which a real crystal may have lost at 300 K. Another order, even of nearly the same energy, can halve or double a heavy mass.", "Values are capped at 50 mₑ. A heavier mass is only rough, and the interpolation's noise can make it far too light.", "These masses can depend strongly on the U, and with the same U two codes differed by a quarter in one of our tests. Real carriers in such a crystal may hop as small polarons, which are left out.", "The remaining notes are on the crystal's structure and ground state.", "In our tests on five chlorides and bromides, the gap in r²SCAN with a U was up to 1.5 eV too narrow. We have tested no fluoride, whose gap may be several eV too narrow.", "r²SCAN+U can choose the wrong magnetic order, or give one to a crystal that really has none."], "caution": "Some of these results are doubtful; see the notes after them.", "values": {"electron_mass_mₑ": 0.54, "electron_masses_by_direction_mₑ": {"at 7° from a": 0.52, "across that direction": 0.55}, "electron_density_of_states_mass_mₑ": 0.34, "effective_density_of_conduction_states_at_300_K_per_cm3": 4.9e+18, "conduction_bottom_at": "Γ", "distance_to_the_next_conduction_band_of_its_spin_eV": 1.1, "distance_to_the_conduction_bottom_of_the_other_spin_eV": 0.2, "hole_mass_mₑ": "over 50", "hole_masses_by_direction_mₑ": {"along b": "over 50", "along a": "over 50", "normal to the ab plane": "over 50"}, "hole_density_of_states_mass_mₑ": 30, "effective_density_of_valence_states_at_300_K_per_cm3": 4.1e+21, "valence_top_at": "Γ", "distance_to_the_next_valence_band_of_its_spin_eV": 0.0, "distance_to_the_valence_top_of_the_other_spin_eV": "over 3"}, "structure": {"cell": {"a": 5.403, "b": 6.552, "c": 9.049, "beta": 122.24}, "sites": [["Sr", "4e", 0.2809, 0.1026, 0.7406], ["V", "2a", 0, 0, 0], ["F", "4e", 0.1264, 0.0501, 0.2533], ["F", "4e", 0.1995, 0.7137, 0.0645], ["F", "4e", 0.372, 0.1514, 0.0532]], "relaxed_in": "r²SCAN+U (U = 1 eV on V)", "starting_structure": "a calculated one from the Alexandria database"}, "ground_state": {"method": "r²SCAN+U", "program": "dft", "energy_above_hull_meV_per_atom": 67, "magnetic_order": "ferromagnetic", "kind_of_order_is_decided_in_this_method": false}, "notes_on_the_results": {"notes": ["Holes, whose edge lies at Γ: 200 mₑ along b, 230 along a and 1900 normal to the ab plane, with a harmonic mean of 310. Their density-of-states mass, that of one band with both spins which would hold as many carriers as all their valleys do, is 30.0 mₑ. At the edge's own wavevector, the next band of its spin lies 0.01 eV lower. Among the states within 0.1 eV of the edge, that vertical distance falls to zero. The other spin's edge lies about 5.01 eV lower.", "The remaining notes are on the crystal's structure and ground state.", "The magnetic order is undecided, since the lowest states are too close to rank with confidence.", "The gap depends on the order: in r²SCAN+U and on the same k-points, another state, with opposed spins and no net moment, has a gap that is 0.10 eV wider."], "on_the_method": {"known_error": "We have no test on magnets or on bands as narrow as its holes', whose masses depend strongly on the functional and the U, and whose real carriers often hop as small polarons."}}, "run_times": {"this_property": ["r²SCAN+U single point with band energies, 5 runs (18 atoms, 144 k-points, spin-polarised): from 27 s (bands at 76 k-points) to 46 s (bands at 320 k-points) on 16 vCPUs (AMD EPYC), summing to 2.9 min.", "BoltzTraP2, band interpolation and Boltzmann transport (18 atoms, 8 bands, 265 irreducible k-points): 6 s on 4 vCPUs (AMD EPYC).", "Together these used 47 vCPU-minutes."]}}